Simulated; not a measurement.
{"material": "amorphous SiO₂/largely crystalline HfO₂ with an oxide layer of 50% Nb and 50% Zr", "family": "dipole layers between amorphous silica and largely crystalline hafnia", "design": {"dopant": "Nb", "codopant": "Zr", "share": 50}, "added_cations_1e14_per_cm2": {"Nb": 3.63, "Zr": 3.63}, "method": "Learned potentials made this structure. NEP89 quenched the two films, and PET-MAD relaxed them, and then, with every mass set to 25 u, melted the middle of the stack at 5000 K, held it at 3200 K for 4.5 ps, cooled it to 1400 K in 9 ps and then to 100 K, and relaxed it. r²SCAN at 500 eV (PAW, Γ point, dipole correction) then relaxed it for up to 12 steps, towards 0.12 eV/Å. Atoms tagged 0 stayed where the potentials put them, and those tagged 2 moved as one body. The undoped stacks' and crystalline oxides' values were calculated beforehand in the DFT code, with the same PAW files. A threshold shift is the vacuum step of a blank, which is the same stack with a layer of HfO₂, less this stack's.", "check_against_measurements": "This method missed its check: for six elements, differences between mean shifts were 0.32 V off, where 0.25 was allowed and predicting no change gives 0.44. That supports a large change's direction, and not its size. The other quantities are unchecked. No measured shift was compared for Nb. No measured shift was compared for Zr.", "limits": "There is no silicon channel, gate metal or fixed charge, and the layer was put at the interface by hand. The potentials have no explicit long-range electrostatics. PET-MAD's energies favour large dipoles more than r²SCAN's do, so it probably exaggerates differences between layers. The slab's free faces can set its gap. The melt's height is fixed by an assumed volume for each oxide, which the added thickness mostly repeats.", "note": "This is one small glass. Its step scatters from glass to glass by 0.6 to 1.2 V, depending on the layer, so only the mean of many is a prediction. A state's shares are as the DFT code divides it among the atoms, and another division would give other shares.", "zero_of_the_shifts": "The blank only adds HfO₂ to HfO₂, which should shift nothing, yet its vacuum step lies 0.26 ± 0.05 V from that of the stack with no layer, for an unknown cause. So the zero of these shifts is unsure by about that much, and those from the blank were mostly more negative than the measured ones. This layer's mean shift is negative from the blank and positive from the stack with no layer, so the calculation doesn't show which way it moves a threshold.", "threshold_shift_of_all_cells_V": {"mean": -0.132, "standard_error": 0.067, "cells": 126, "mean_from_the_stack_with_no_layer": 0.133}, "r2SCAN": {"vacuum_step_hafnia_less_silica_eV": -1.543, "slab_gap_eV": 3.036, "highest_filled_state_shares": {"Si": 0.0, "O": 0.95, "Hf": 0.05, "Zr": 0.0, "Nb": 0.0}, "lowest_empty_state_shares": {"Si": 0.0, "O": 0.33, "Hf": 0.07, "Zr": 0.01, "Nb": 0.59}, "threshold_shift_V": -0.859, "largest_force_left_eV_per_angstrom": 0.117, "dopants": {"Nb": {"effective_coordination_number": 4.73, "oxygen_bond_angstrom": 1.921, "share_of_its_oxygens_on_Si": 0.2, "share_of_its_oxygens_on_Hf": 0.75}, "Zr": {"effective_coordination_number": 5.11, "oxygen_bond_angstrom": 2.064, "share_of_its_oxygens_on_Si": 0.42, "share_of_its_oxygens_on_Hf": 0.47}}, "Si_O_Si_bridges": 41, "oxygens_on_one_Si": 14, "O_O_bonds": 0}, "structure_from_the_learned_potentials": {"cell_angstrom": [10.5, 10.5, 30.0], "elements": "Si O O O O O Si Si Si O O Si O O O O Si O Si O O Si Si O O O Si O O Si O O Si Si O Si O Si O O Si Si Si O O O O O Si O O O O O O O O O Si O O O Si O Si O Si O O O Si O Hf Hf Hf O O O O O O O O O O O O Hf Hf Hf O O Hf Hf Hf O Hf Hf O Hf Hf O O O O O Hf O O O Hf Hf O Hf O O O Hf O Hf O O O O O O O O Hf O O O O O O Hf Hf Hf O Hf O O O O O O Zr O O O O Nb O O O O O O O O Nb Zr O Nb Zr O Nb O Zr O", "tags": "11100010111010010101100000010100011110001100100101010010101101101001010122221122211221111112112221212121112211112111221221111222221221212221112211111111111111111111111111", "positions_angstrom": [[9.639, 6.293, 11.299], [9.035, 5.371, 10.086], [3.934, 8.328, 12.591], [1.648, 9.165, 5.842], [3.771, 7.743, 5.464], [7.476, 1.032, 6.105], [1.688, 4.766, 16.277], [8.667, 5.42, 8.518], [3.136, 9.023, 13.81], [8.122, 0.605, 15.325], [4.158, 2.423, 12.666], [5.131, 8.196, 6.251], [2.678, 1.066, 17.22], [7.151, 5.95, 8.398], [3.136, 3.356, 7.407], [9.488, 7.92, 10.958], [9.757, 3.975, 6.496], [5.595, 4.524, 19.363], [4.71, 3.02, 7.379], [5.75, 0.34, 13.648], [1.757, 4.167, 9.729], [0.182, 9.459, 6.458], [2.316, 7.725, 6.16], [6.136, 0.165, 8.127], [9.752, 8.157, 6.12], [8.655, 4.036, 7.684], [6.038, 0.501, 6.567], [5.572, 6.635, 11.441], [9.465, 2.635, 5.69], [1.718, 4.643, 11.318], [4.958, 1.707, 6.441], [1.26, 6.576, 5.741], [10.224, 6.617, 6.305], [4.534, 7.83, 11.192], [1.272, 5.346, 17.774], [6.095, 2.396, 10.188], [7.313, 8.372, 12.303], [5.891, 5.716, 7.409], [1.317, 1.88, 8.709], [0.708, 3.971, 7.213], [6.133, 10.122, 9.657], [4.634, 3.942, 12.297], [0.189, 0.71, 8.867], [9.818, 6.382, 7.877], [9.178, 2.417, 12.337], [0.458, 9.828, 8.034], [9.933, 0.17, 5.742], [5.653, 0.883, 10.572], [9.016, 1.282, 6.458], [1.013, 3.736, 12.507], [6.062, 6.858, 6.235], [10.172, 0.745, 10.398], [9.345, 1.273, 8.079], [4.539, 5.926, 8.301], [3.381, 7.393, 10.13], [2.402, 7.455, 7.77], [8.482, 10.468, 12.028], [9.585, 5.311, 5.567], [4.371, 1.191, 13.691], [3.291, 4.732, 11.758], [4.741, 8.423, 7.822], [5.214, 8.997, 10.311], [8.314, 9.003, 11.215], [5.104, 2.772, 8.923], [8.852, 1.357, 11.173], [5.697, 9.625, 5.744], [1.774, 3.389, 8.278], [0.747, 5.974, 11.386], [5.662, 4.224, 6.809], [3.846, 8.718, 15.283], [3.788, 7.325, 8.577], [7.654, 9.526, 9.829], [4.384, 4.551, 24.096], [7.884, 9.803, 24.114], [6.134, 1.886, 23.0], [7.884, 0.771, 22.722], [6.107, 9.817, 20.337], [9.49, 9.993, 20.693], [6.136, 8.509, 24.484], [4.385, 3.298, 22.512], [7.888, 8.552, 22.529], [3.246, 4.327, 16.558], [9.683, 1.214, 17.17], [6.132, 5.698, 24.529], [6.131, 0.452, 24.536], [7.784, 7.071, 18.924], [4.94, 9.152, 18.142], [4.521, 3.316, 20.436], [4.513, 8.436, 20.21], [7.856, 2.282, 16.525], [5.976, 1.982, 20.791], [4.384, 0.77, 22.714], [0.955, 1.241, 16.189], [8.929, 9.665, 16.635], [4.384, 9.805, 24.111], [0.884, 0.772, 22.715], [0.884, 4.552, 24.102], [7.813, 8.588, 20.354], [4.387, 8.55, 22.528], [0.35, 7.878, 15.218], [7.883, 4.55, 24.1], [6.361, 3.795, 16.652], [2.634, 0.455, 24.532], [0.227, 5.249, 20.018], [2.988, 9.944, 20.119], [2.631, 2.104, 20.796], [2.636, 7.14, 23.009], [9.631, 3.259, 24.475], [1.008, 7.614, 18.914], [0.985, 3.361, 15.747], [6.268, 0.874, 19.038], [0.734, 8.856, 20.474], [9.637, 8.511, 24.485], [9.561, 1.036, 19.334], [3.914, 6.901, 18.846], [0.808, 10.364, 19.018], [7.885, 6.026, 22.716], [9.634, 1.889, 23.004], [2.556, 7.419, 20.896], [9.636, 7.142, 23.01], [2.636, 5.699, 24.529], [8.67, 4.858, 17.845], [9.694, 7.708, 17.02], [9.644, 7.502, 20.71], [4.323, 1.985, 18.827], [2.636, 3.259, 24.467], [0.88, 3.298, 22.518], [9.635, 0.454, 24.536], [2.634, 1.888, 22.998], [7.884, 3.299, 22.514], [6.1, 1.29, 17.035], [9.634, 5.699, 24.53], [0.886, 6.023, 22.716], [8.115, 9.982, 18.593], [0.885, 8.549, 22.528], [9.702, 6.395, 18.628], [0.884, 9.806, 24.11], [6.135, 7.141, 23.008], [6.133, 3.257, 24.469], [0.882, 3.51, 20.481], [6.096, 7.382, 20.891], [2.778, 4.58, 20.221], [4.386, 6.024, 22.711], [2.634, 8.511, 24.482], [9.092, 8.661, 14.657], [5.446, 4.782, 13.417], [7.236, 9.55, 14.052], [8.869, 3.309, 14.996], [7.871, 2.074, 18.698], [6.24, 7.71, 14.417], [6.938, 9.168, 16.237], [5.298, 8.324, 16.474], [0.524, 9.757, 16.115], [7.747, 2.115, 10.221], [9.806, 2.252, 20.875], [3.143, 0.131, 13.572], [5.789, 3.627, 11.169], [0.468, 1.361, 14.239], [1.636, 8.484, 13.873], [8.707, 5.957, 12.597], [10.26, 2.975, 13.781], [6.759, 5.378, 18.033], [1.175, 5.998, 15.343], [2.444, 0.967, 19.129], [6.697, 6.355, 13.033], [0.937, 2.304, 18.842], [2.309, 6.189, 19.27], [5.657, 6.579, 16.843], [4.565, 2.788, 16.762], [4.194, 1.939, 15.112]]}, "structure_after_r2SCAN": {"cell_angstrom": [10.5, 10.5, 30.0], "elements": "Si O O O O O Si Si Si O O Si O O O O Si O Si O O Si Si O O O Si O O Si O O Si Si O Si O Si O O Si Si Si O O O O O Si O O O O O O O O O Si O O O Si O Si O Si O O O Si O Hf Hf Hf O O O O O O O O O O O O Hf Hf Hf O O Hf Hf Hf O Hf Hf O Hf Hf O O O O O Hf O O O Hf Hf O Hf O O O Hf O Hf O O O O O O O O Hf O O O O O O Hf Hf Hf O Hf O O O O O O Zr O O O O Nb O O O O O O O O Nb Zr O Nb Zr O Nb O Zr O", "tags": "11100010111010010101100000010100011110001100100101010010101101101001010122221122211221111112112221212121112211112111221221111222221221212221112211111111111111111111111111", "positions_angstrom": [[9.686, 6.307, 11.269], [9.055, 5.374, 10.082], [4.043, 8.317, 12.578], [1.648, 9.165, 5.842], [3.771, 7.743, 5.464], [7.476, 1.032, 6.105], [1.819, 4.752, 16.154], [8.667, 5.42, 8.518], [3.228, 9.029, 13.767], [8.252, 0.608, 15.227], [4.214, 2.437, 12.57], [5.131, 8.196, 6.251], [2.841, 1.072, 17.105], [7.151, 5.95, 8.398], [3.136, 3.356, 7.407], [9.543, 7.931, 10.914], [9.757, 3.975, 6.496], [5.777, 4.564, 19.297], [4.71, 3.02, 7.379], [5.843, 0.367, 13.544], [1.786, 4.185, 9.709], [0.182, 9.459, 6.458], [2.316, 7.725, 6.16], [6.136, 0.165, 8.127], [9.752, 8.157, 6.12], [8.655, 4.036, 7.684], [6.038, 0.501, 6.567], [5.636, 6.625, 11.387], [9.465, 2.635, 5.69], [1.777, 4.671, 11.284], [4.958, 1.707, 6.441], [1.26, 6.576, 5.741], [10.224, 6.617, 6.305], [4.595, 7.824, 11.162], [1.409, 5.35, 17.649], [6.13, 2.407, 10.166], [7.364, 8.359, 12.249], [5.891, 5.716, 7.409], [1.317, 1.88, 8.709], [0.708, 3.971, 7.213], [6.166, 10.133, 9.649], [4.69, 3.97, 12.244], [0.189, 0.71, 8.867], [9.818, 6.382, 7.877], [9.246, 2.413, 12.317], [0.458, 9.828, 8.034], [9.933, 0.17, 5.742], [5.7, 0.895, 10.568], [9.016, 1.282, 6.458], [1.098, 3.738, 12.457], [6.062, 6.858, 6.235], [10.189, 0.733, 10.396], [9.345, 1.273, 8.079], [4.539, 5.926, 8.301], [3.408, 7.402, 10.135], [2.402, 7.455, 7.77], [8.501, 10.463, 12.002], [9.585, 5.311, 5.567], [4.459, 1.207, 13.594], [3.35, 4.772, 11.718], [4.741, 8.423, 7.822], [5.251, 9.009, 10.297], [8.359, 9.001, 11.169], [5.104, 2.772, 8.923], [8.88, 1.364, 11.162], [5.697, 9.625, 5.744], [1.774, 3.389, 8.278], [0.791, 5.989, 11.361], [5.662, 4.224, 6.809], [3.912, 8.724, 15.244], [3.788, 7.325, 8.577], [7.691, 9.529, 9.793], [4.548, 4.602, 23.969], [8.048, 9.855, 23.988], [6.298, 1.938, 22.873], [8.048, 0.823, 22.595], [6.268, 9.844, 20.221], [9.664, 10.02, 20.574], [6.299, 8.561, 24.357], [4.549, 3.35, 22.385], [8.051, 8.604, 22.402], [3.38, 4.334, 16.435], [9.832, 1.2, 17.053], [6.296, 5.75, 24.402], [6.294, 0.504, 24.409], [7.942, 7.082, 18.819], [5.09, 9.16, 18.043], [4.684, 3.349, 20.32], [4.676, 8.456, 20.075], [7.996, 2.288, 16.435], [6.132, 2.012, 20.672], [4.548, 0.822, 22.587], [1.102, 1.2, 16.081], [9.061, 9.662, 16.537], [4.547, 9.857, 23.984], [1.047, 0.824, 22.588], [1.048, 4.604, 23.975], [7.974, 8.615, 20.232], [4.55, 8.602, 22.401], [0.422, 7.843, 15.078], [8.046, 4.602, 23.973], [6.511, 3.804, 16.573], [2.798, 0.507, 24.405], [0.407, 5.285, 19.916], [3.139, 9.966, 20.008], [2.784, 2.122, 20.68], [2.799, 7.192, 22.882], [9.794, 3.31, 24.348], [1.163, 7.638, 18.772], [1.12, 3.335, 15.656], [6.417, 0.896, 18.933], [0.912, 8.873, 20.337], [9.801, 8.563, 24.358], [9.731, 1.052, 19.223], [4.061, 6.909, 18.713], [0.974, 10.378, 18.887], [8.048, 6.078, 22.589], [9.797, 1.941, 22.877], [2.709, 7.442, 20.76], [9.799, 7.194, 22.883], [2.8, 5.751, 24.402], [8.842, 4.861, 17.767], [9.818, 7.699, 16.894], [9.808, 7.53, 20.585], [4.469, 2.022, 18.718], [2.799, 3.311, 24.34], [1.043, 3.35, 22.391], [9.799, 0.506, 24.409], [2.798, 1.94, 22.871], [8.047, 3.351, 22.388], [6.231, 1.302, 16.932], [9.798, 5.751, 24.403], [1.049, 6.075, 22.589], [8.27, 9.985, 18.488], [1.048, 8.601, 22.401], [9.853, 6.41, 18.521], [1.048, 9.857, 23.984], [6.298, 7.193, 22.881], [6.296, 3.309, 24.342], [1.046, 3.534, 20.352], [6.251, 7.417, 20.763], [2.939, 4.587, 20.065], [4.549, 6.076, 22.584], [2.798, 8.563, 24.355], [9.176, 8.653, 14.542], [5.492, 4.795, 13.384], [7.332, 9.588, 13.977], [8.995, 3.337, 14.944], [8.029, 2.077, 18.587], [6.288, 7.752, 14.355], [7.06, 9.188, 16.145], [5.427, 8.318, 16.365], [0.65, 9.725, 16.0], [7.783, 2.124, 10.209], [9.97, 2.29, 20.745], [3.234, 0.137, 13.519], [5.859, 3.66, 11.131], [0.576, 1.343, 14.151], [1.73, 8.48, 13.776], [8.775, 5.984, 12.583], [10.371, 2.968, 13.732], [6.929, 5.384, 17.943], [1.295, 5.969, 15.21], [2.606, 0.991, 19.012], [6.749, 6.368, 12.995], [1.104, 2.312, 18.718], [2.456, 6.203, 19.129], [5.817, 6.586, 16.753], [4.706, 2.803, 16.658], [4.324, 1.964, 15.009]]}, "run_times": ["melt and quench of 2 cells with the learned potential PET-MAD, 64 runs (170 atoms): 2,002 to 7,638 s each on 4 vCPUs (AMD EPYC, Intel Xeon).", "r²SCAN relaxation, 128 runs (170 atoms): 120 to 1,322 s each on 16 vCPUs (AMD EPYC, Intel Xeon).", "HSE06 single point, 4 runs (170 atoms): 693 to 792 s each on 16 vCPUs (AMD EPYC)."]}